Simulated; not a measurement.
{"formula": "K4Ni3O6", "space_group": "P1", "property": "altermagnetism and spin splitting", "method": {"name": "r²SCAN+U (U = 2.4 eV on Ni)", "program": "dft", "known_error": "Its classing of a given order agreed with a second analysis for all 137 antiferromagnets in our tests, so it is as sure as the calculated order and structure."}, "notes": ["The remaining notes are on the crystal's structure and ground state.", "In our tests on oxides, the gap in r²SCAN with a U missed measured ones by 0.5 eV on average, and was about as often too wide as too narrow.", "r²SCAN+U can choose the wrong magnetic order, or give one to a crystal that really has none.", "With a U, an order of the d orbitals can distort a crystal far more than it really does."], "values": {"is_altermagnet": false, "largest_spin_moment_within_a_sphere_μB": 0.79}, "structure": {"cell": {"a": 5.387, "b": 5.428, "c": 7.769, "alpha": 89.03, "beta": 88.28, "gamma": 68.44}, "sites": [["K", "1a", 0, 0, 0], ["K", "1a", 0.0225, 0.0316, 0.5078], ["K", "1a", 0.6586, 0.672, 0.2611], ["K", "1a", 0.6993, 0.7037, 0.7784], ["Ni", "1a", 0.3012, 0.3093, 0.223], ["Ni", "1a", 0.3516, 0.3512, 0.8925], ["Ni", "1a", 0.375, 0.3902, 0.5608], ["O", "1a", 0.0801, 0.4804, 0.0439], ["O", "1a", 0.1285, 0.5504, 0.3958], ["O", "1a", 0.2178, 0.6254, 0.7295], ["O", "1a", 0.48, 0.0749, 0.0479], ["O", "1a", 0.5269, 0.1497, 0.4003], ["O", "1a", 0.6168, 0.2207, 0.7354]], "relaxed_in": "r²SCAN+U (U = 2.4 eV on Ni)", "starting_structure": "a calculated one from the Materials Project"}, "ground_state": {"method": "r²SCAN+U", "program": "dft", "energy_above_hull_meV_per_atom": 1, "magnetic_order": "antiferromagnetic"}, "notes_on_the_results": {"notes": ["In the calculated order, spins are opposed in all of the Ni2–Ni3 pairs at 2.59 Å. An element's sites are numbered as they come in the structure. The real crystal's pattern can be another.", "It isn't an altermagnet, since a translation takes one spin's atoms to the other's, which makes the two spins' bands the same at every k-point. None of the orders that were searched is one.", "The remaining notes are on the crystal's structure and ground state.", "The crystal's relaxation began in space group C2/m with 13 atoms in the primitive cell, and didn't keep that symmetry."]}}